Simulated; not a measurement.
{"formula": "C20H12ClO2PS", "space_group": "P-1", "property": "spin–orbit splittings at the band edges", "method": {"name": "r²SCAN with spin–orbit coupling", "program": "dft", "known_error": "In our tests on 11 semiconductors with no atom heavier than tellurium, r²SCAN's split-off energies were typically 5% under the measured ones (in Carrier and Wei, arXiv:cond-mat/0403409), while its gaps are usually too narrow, and its spin splittings have had only one test against measurement (Sakano et al., arXiv:1205.3005)."}, "notes": ["The bands, and so the gap, were made self-consistent with spin–orbit coupling, with no atom moved.", "The crystal has an inversion, which with time reversal keeps every level twofold, so no band's spins are split.", "Coordinates of k are in the reciprocal axes of the conventional cell.", "The remaining notes are on the crystal's structure and ground state.", "In a crystal of molecules, the gap in r²SCAN+rVV10 was typically 35 to 45% narrower than by G₀W₀ in our tests."], "values": {"r²SCAN_gap_without_the_coupling_eV": 2.78, "r²SCAN_gap_with_the_coupling_eV": 2.78, "valence_top_at": "near k = (0, 0.46, 0)", "conduction_bottom_at": "zone-boundary point k = (0.5, 0, −0.5)", "valence_spin_splitting_meV": 0, "valence_spin_splitting_coefficient_α_eV_Å": 0, "conduction_spin_splitting_meV": 0, "conduction_spin_splitting_coefficient_α_eV_Å": 0}, "structure": {"cell": {"a": 8.61, "b": 8.865, "c": 11.279, "alpha": 74.26, "beta": 88.2, "gamma": 75.42}, "sites": [["C", "2i", 0.0051, 0.1897, 0.344], ["C", "2i", 0.0245, 0.6967, 0.5906], ["C", "2i", 0.0738, 0.2838, 0.5127], ["C", "2i", 0.1353, 0.0506, 0.3787], ["C", "2i", 0.1583, 0.2488, 0.0226], ["C", "2i", 0.1711, 0.9269, 0.3166], ["C", "2i", 0.1944, 0.95, 0.0665], ["C", "2i", 0.1919, 0.3892, 0.9522], ["C", "2i", 0.2002, 0.1498, 0.5493], ["C", "2i", 0.2255, 0.0992, 0.9971], ["C", "2i", 0.234, 0.0305, 0.4843], ["C", "2i", 0.2648, 0.8089, 0.0345], ["C", "2i", 0.2917, 0.7878, 0.3624], ["C", "2i", 0.294, 0.3871, 0.8525], ["C", "2i", 0.3294, 0.0971, 0.8957], ["C", "2i", 0.3614, 0.8904, 0.5235], ["C", "2i", 0.3684, 0.8072, 0.9355], ["C", "2i", 0.3604, 0.2433, 0.825], ["C", "2i", 0.3898, 0.7697, 0.4653], ["C", "2i", 0.4, 0.9487, 0.8683], ["H", "2i", 0.048, 0.3729, 0.5649], ["H", "2i", 0.0737, 0.796, 0.7336], ["H", "2i", 0.0814, 0.2518, 0.1003], ["H", "2i", 0.1255, 0.5914, 0.6185], ["H", "2i", 0.1416, 0.502, 0.9753], ["H", "2i", 0.2754, 0.1325, 0.6296], ["H", "2i", 0.3222, 0.4978, 0.7988], ["H", "2i", 0.4241, 0.6924, 0.9168], ["H", "2i", 0.4361, 0.8773, 0.6029], ["H", "2i", 0.4399, 0.2395, 0.749], ["H", "2i", 0.4831, 0.9481, 0.7938], ["H", "2i", 0.485, 0.6601, 0.4977], ["P", "2i", 0.1912, 0.606, 0.2401], ["O", "2i", 0.2372, 0.6631, 0.0947], ["O", "2i", 0.3269, 0.6629, 0.3083], ["S", "2i", 0.0552, 0.9374, 0.1859], ["Cl", "2i", 0.3442, 0.3673, 0.2632]], "relaxed_in": "r²SCAN+rVV10", "starting_structure": "a measured one from the Crystallography Open Database"}, "ground_state": {"method": "r²SCAN+rVV10", "program": "dft", "energy_above_hull_meV_per_atom": 210, "magnetic_order": "none"}, "notes_on_the_results": {"notes": ["Without the coupling, neither edge is a threefold level that lies clear of the other bands, so no split-off energy is given."]}, "run_times": {"this_property": ["r²SCAN single point, 2 runs (74 atoms): 10 s (12 k-points) and 36 s (60 k-points) on 16 vCPUs (Intel Xeon).", "r²SCAN single point with band energies, 3 runs (74 atoms, 12 k-points): from 14 s (bands at 15 k-points) to 98 s (bands at 104 k-points) on 16 vCPUs (Intel Xeon), summing to 2.9 min.", "r²SCAN+SOC single point with band energies (74 atoms, 12 k-points, with a search for the band edges over many further k-points): 37 s on 16 vCPUs (Intel Xeon).", "Together these used 68 vCPU-minutes."]}}